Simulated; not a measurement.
{"subject": "Diffusion of one Ta adatom at a close-packed step of Nb(110)", "series": ["Adatoms at a close-packed step of Nb(110), in which the adatom changes", "Ta adatoms at a close-packed step of metals' bcc (110) faces, in which the substrate's metal changes"], "substrate": "The cell has Nb₈₀ and one adatom, in 11.33 × 12.24 Å at 90°, and is 25.0 Å high. It was cut from the bcc crystal (a = 3.271 Å in PBEsol), with close-packed rows along x, and its lowest 40 atoms are held. The slab is the vicinal (5 4 1) face, whose straight steps have no kinks and lie only four or five rows apart. The clean slab was relaxed in each semilocal method, also from one random shake, which found nothing lower by over 0.02 eV. No other reconstruction was tried, whatever the real face does.", "method": {"PBEsol": "Plane-wave PAW in the DFT code, with a cutoff of 420 eV (the middle of a smooth one), 3 × 3 k-points centred on Γ, Gaussian smearing of 0.15 eV extrapolated to zero, and a dipole correction. Sites and saddles were run without spin, unless a test of each found a lower magnetic state. Each site and saddle is converged to 0.03 eV/Å on DFT's own forces, and each saddle's DFT curvature along its path is negative or nearly zero, unless a doubt says otherwise. Forces had an SCF tolerance of 1e-6 eV an atom, which is looser than the default. Each energy had the default, and the program's search for lower electronic states. In a magnetic slab that search keeps the order of the slab's moments.", "r²SCAN+rVV10": "Converged in the same way at its own lattice constant (+0.7%), with a cutoff of 450 eV. Its points began at PBEsol's, and it had no search of its own for other sites or paths.", "RPBE": "Converged in the same way at its own lattice constant (+1.8%), with a cutoff of 420 eV. Its points began at PBEsol's, and it had no search of its own for other sites or paths.", "search": "The learned potential PET-MAD-S v1.6.0 and then PET-OMAD-S v1.0.0, corrected to this case's 37 PBEsol points, proposed the structures. From 26 unlike places it found 4 sites and traced 3 paths between sites, and 2 exchanges with one surface atom, of which DFT followed the lowest if it came within about 0.6 eV of the hops. Every energy here is DFT's, but which sites a saddle joins, and the stability of each point in other directions, rest on that corrected potential.", "left_out": "The energies have no zero-point or thermal part, and no spin–orbit coupling. The cell is neutral, and the surface has no defects but those named."}, "known_errors": ["Against 5 measured barriers along steps, r²SCAN+rVV10's median error is 35% (0.27 eV), and against 10 measured Ehrlich–Schwoebel barriers it is 0.15 eV (120% of their mean size), with 0.68 eV the worst. PBEsol's are 39% and 136%, and RPBE's 30% and 98%. Always guessing the median measured value would err by 18% and 0.05 eV (44%), so both miss our marks. It was noticed afterwards that one measured descent probably counts from a trap at the step's brink. Counted so, r²SCAN+rVV10's median error falls to 0.10 eV (85%), which still misses. Real steps have kinks, at which descent can be easier. On flat faces, mostly of metals, r²SCAN+rVV10's barriers have a median error of 26% against 87 measurements, which misses our mark of 20%.", "Against 26 measured adsorption energies of metal atoms, nearly all on metals, r²SCAN+rVV10's median error is 26% (0.53 eV; always guessing the measured median gives 15%), and it binds too strongly in 21. That misses our mark of 10%.", "A harder search from other starts, begun on another potential, was made for 7 random cases of this sort (1 slower one had not ended, and may do worse). It changed none of 27 barriers by over 0.03 eV, and 1 more had a value in only one of the searches. Rearranged structures are only met by chance, and it met one over 0.1 eV below the usual search's lowest in none of those cases.", "In 4 random cases at steps, one more layer with a finer k-mesh and more vacuum changed barriers by a mean of 0.02 eV (4% of their mean size) and at most 0.05 eV, and adsorption energies by a mean of 0.01 eV (1% or less of their mean size) and at most 0.01 eV. It changed one case's Ehrlich–Schwoebel barriers by more, from +0.09 to -0.06 eV by a hop, and from -0.07 to -0.16 by exchange. Wider terraces weren't tried. "], "meanings": "An adsorption energy is from the clean slab and the free atom, and is negative where the atom binds. The terrace's hop runs along the step, between the first and second rows behind the edge's own. A barrier for descending counts from the lowest site at the brink, or from the terrace's if the brink has none. An Ehrlich–Schwoebel barrier is the descent's saddle less that of the terrace's hop. In an exchange the adatom takes the place of an atom of the edge, and pushes it out to the step's foot. Exchange on the terrace and along the foot isn't covered, though on some (100) faces it is the terrace's easier move.", "doubts": ["Some of these results are doubtful; see the notes after them."], "energies_eV": {"barrier for hopping on the terrace": {"PBEsol": 0.348, "r²SCAN+rVV10": 0.353, "RPBE": 0.328}, "barrier for hopping along the step's foot": {"PBEsol": 0.466, "r²SCAN+rVV10": 0.451, "RPBE": 0.448}, "barrier for descending by a hop": {"PBEsol": 1.82, "r²SCAN+rVV10": 1.82, "RPBE": 1.719}, "barrier for descending by exchange": {"PBEsol": 0.232, "r²SCAN+rVV10": 0.192, "RPBE": 0.271}, "adsorption energy at the step's foot": {"PBEsol": -8.16, "r²SCAN+rVV10": -7.476, "RPBE": -6.765}}, "agreement_between_methods": ["The barrier for hopping along the step's foot spans 0.018 eV among these 3 methods, or 4% of their mean size.", "The adsorption energy at the step's foot spans 1.395 eV among these 3 methods, or 19% of their mean size.", "Of descent by a hop and descent by exchange, descent by exchange is lower in PBEsol, r²SCAN+rVV10 and RPBE.", "They agree on the sign of each energy that more than one of them gives."], "rates_per_second": {"about": "At 25, 100, 250 and 400 °C, for crossing one copy of that saddle from the site that its barrier counts from, by transition-state theory with no tunnelling or recrossing. Every method takes PBEsol's prefactors, which treat the adatom alone, on a held slab, as a quantum harmonic oscillator. The prefactors haven't been checked against measurements, and an error of 0.1 eV in a barrier changes a rate 49-fold at 25 °C and 5.6-fold at 400 °C.", "hopping on the terrace": {"prefactor": "1.2e12, 1.2e12, 1.2e12, 1.2e12 (from vibrations of 1.3, 2.2 and 4.4 THz at the site, and 2.3 and 4.5 THz across the saddle)", "PBEsol": "1.5e6, 2.4e7, 5.2e8, 2.9e9", "r²SCAN+rVV10": "1.3e6, 2.0e7, 4.7e8, 2.7e9", "RPBE": "3.4e6, 4.4e7, 8.2e8, 4.1e9", "fastest_over_slowest": "2.6, 2.2, 1.7, 1.5"}, "hopping along the step's foot": {"prefactor": "1.7e12, 1.7e12, 1.7e12, 1.7e12 (from vibrations of 1.8, 2.5 and 4.2 THz at the site, and 2.6 and 4.2 THz across the saddle)", "PBEsol": "2.3e4, 8.7e5, 5.6e7, 5.6e8", "r²SCAN+rVV10": "4.1e4, 1.4e6, 7.8e7, 7.2e8", "RPBE": "4.6e4, 1.5e6, 8.3e7, 7.6e8", "fastest_over_slowest": "2, 1.8, 1.5, 1.4"}, "descending by a hop": {"prefactor": "1.8e12, 1.8e12, 1.8e12, 1.8e12 (from vibrations of 1.6, 2.6 and 4.5 THz at the site, and 2.4 and 4.3 THz across the saddle)", "PBEsol": "3.1e-19, 4.7e-13, 5.2e-6, 4.2e-2", "r²SCAN+rVV10": "3.1e-19, 4.7e-13, 5.2e-6, 4.2e-2", "RPBE": "1.6e-17, 1.1e-11, 4.9e-5, 2.4e-1", "fastest_over_slowest": "51, 23, 9.4, 5.7"}, "descending by exchange": {"prefactor": "1.2e12, 1.2e12, 1.2e12, 1.2e12 (assumed to be that for hopping on the terrace, so these rates may be tenfold off or more)", "PBEsol": "1.4e8, 8.7e8, 6.9e9, 2.2e10", "r²SCAN+rVV10": "6.7e8, 3.0e9, 1.7e10, 4.3e10", "RPBE": "3.1e7, 2.6e8, 2.9e9, 1.1e10", "fastest_over_slowest": "22, 12, 5.8, 3.9"}}, "sites_and_saddles_in_PBEsol": {"terrace site": {"nearest_neighbours_A": "1 Nb at 2.48, 1 Nb at 2.54, 1 Nb at 2.79", "distance_beyond_the_edge's_row_A": -3.99, "height_over_the_edge's_row_A": 1.87, "most_displaced_atom_of_the_slab": "Nb, by 0.21 Å", "adatom's_Bader_charge_e": -0.17, "adatom's_Hirshfeld_moment_muB": 0.0, "change_in_the_work_function_eV": -0.27, "atoms_around_the_adatom_A": "Ta 0.00 0.00 0.00; Nb 1.09 0.88 -2.05; Nb -0.87 -1.82 -1.54; Nb -1.83 0.89 -1.91; Nb 1.98 -1.77 -1.42; Nb 0.08 -0.89 -3.98; Nb 0.09 3.48 -2.34"}, "saddle on the terrace": {"energy_over_the_terrace_site_eV": 0.348, "nearest_neighbours_A": "1 Nb at 2.44, 1 Nb at 2.49", "distance_beyond_the_edge's_row_A": -3.86, "height_over_the_edge's_row_A": 1.95, "most_displaced_atom_of_the_slab": "Nb, by 0.29 Å", "adatom's_Bader_charge_e": -0.13, "adatom's_Hirshfeld_moment_muB": 0.0, "change_in_the_work_function_eV": -0.27, "adatom's_rough_share_of_the_motion_along_the_path": 0.92, "atoms_around_the_adatom_A": "Ta 0.00 0.00 0.00; Nb -0.38 1.05 -2.17; Nb 0.64 -1.77 -1.63; Nb -2.17 -1.57 -1.53; Nb 2.40 0.88 -1.95; Nb -3.20 0.98 -2.04; Nb 3.45 -1.69 -1.55"}, "site at the brink": {"energy_over_the_terrace_site_eV": -0.214, "nearest_neighbours_A": "1 Nb at 2.41, 1 Nb at 2.55, 1 Nb at 2.83, 1 Nb at 2.89", "distance_beyond_the_edge's_row_A": -1.1, "height_over_the_edge's_row_A": 1.78, "most_displaced_atom_of_the_slab": "Nb, by 0.26 Å", "adatom's_Bader_charge_e": -0.17, "adatom's_Hirshfeld_moment_muB": 0.0, "change_in_the_work_function_eV": -0.21, "atoms_around_the_adatom_A": "Ta 0.00 0.00 0.00; Nb -0.82 -1.67 -1.53; Nb 1.07 1.12 -2.03; Nb -1.81 1.11 -1.88; Nb 2.03 -1.47 -1.44; Nb 0.12 -0.70 -3.93"}, "saddle of the descent by a hop": {"energy_over_the_terrace_site_eV": 1.606, "nearest_neighbours_A": "1 Nb at 2.41, 1 Nb at 2.42", "distance_beyond_the_edge's_row_A": 0.78, "height_over_the_edge's_row_A": 1.58, "most_displaced_atom_of_the_slab": "Nb, by 0.21 Å", "adatom's_Bader_charge_e": -0.05, "adatom's_Hirshfeld_moment_muB": 0.0, "change_in_the_work_function_eV": -0.14, "adatom's_rough_share_of_the_motion_along_the_path": 0.91, "atoms_around_the_adatom_A": "Ta 0.00 0.00 0.00; Nb 1.55 0.51 -1.77; Nb -1.52 0.50 -1.81; Nb 0.47 2.98 -2.00; Nb 0.49 -1.48 -3.35; Nb -0.41 1.23 -4.06"}, "saddle of the descent by exchange": {"energy_over_the_terrace_site_eV": 0.018, "nearest_neighbours_A": "1 Nb at 2.42, 1 Nb at 2.61, 1 Nb at 2.66, 1 Nb at 2.71", "distance_beyond_the_edge's_row_A": -0.86, "height_over_the_edge's_row_A": 1.22, "most_displaced_atom_of_the_slab": "Nb, by 1.07 Å, with its neighbours 1 Ta at 2.42, 1 Nb at 2.46, 1 Nb at 2.84 Å", "adatom's_Bader_charge_e": -0.25, "adatom's_Hirshfeld_moment_muB": 0.0, "change_in_the_work_function_eV": -0.15, "adatom's_rough_share_of_the_motion_along_the_path": 0.35, "atoms_around_the_adatom_A": "Ta 0.00 0.00 0.00; Nb -0.58 -2.15 -0.95; Nb 1.45 1.63 -1.43; Nb -1.53 1.59 -1.48; Nb 2.28 -1.10 -0.95; Nb 0.36 -0.37 -3.14; Nb -3.43 -1.03 -1.01; Nb -2.46 -0.34 -3.33"}, "site at the step's foot": {"nearest_neighbours_A": "1 Nb at 2.53, 1 Nb at 2.69, 1 Nb at 2.70, 1 Nb at 2.85", "distance_beyond_the_edge's_row_A": 2.58, "height_over_the_edge's_row_A": -0.17, "most_displaced_atom_of_the_slab": "Nb, by 0.15 Å", "adatom's_Bader_charge_e": -0.22, "adatom's_Hirshfeld_moment_muB": 0.0, "change_in_the_work_function_eV": -0.03, "atoms_around_the_adatom_A": "Ta 0.00 0.00 0.00; Nb 1.03 0.71 -2.20; Nb -0.82 -1.97 -1.63; Nb -0.84 2.56 -0.25; Nb -1.89 0.67 -2.03; Nb 1.93 2.47 -0.31; Nb 2.03 -1.94 -1.58"}, "saddle along the step's foot": {"energy_over_the_terrace_site_eV": -0.983, "nearest_neighbours_A": "1 Nb at 2.47, 1 Nb at 2.65, 1 Nb at 2.67", "distance_beyond_the_edge's_row_A": 2.59, "height_over_the_edge's_row_A": -0.16, "most_displaced_atom_of_the_slab": "Nb, by 0.26 Å", "adatom's_Bader_charge_e": -0.2, "adatom's_Hirshfeld_moment_muB": 0.0, "change_in_the_work_function_eV": -0.03, "adatom's_rough_share_of_the_motion_along_the_path": 0.89, "atoms_around_the_adatom_A": "Ta 0.00 0.00 0.00; Nb -0.40 0.74 -2.32; Nb 0.53 2.58 -0.26; Nb 0.66 -1.99 -1.64; Nb 2.41 0.66 -1.98; Nb -2.15 -1.93 -1.57; Nb -2.20 2.51 -0.31; Nb -3.22 0.67 -2.07"}}, "clean_surface": {"work_function_eV": {"PBEsol": 4.31, "r²SCAN+rVV10": 4.35, "RPBE": 4.05}, "largest_Hirshfeld_moment_of_an_atom_muB": {"PBEsol": 0.0, "r²SCAN+rVV10": 0.54, "RPBE": 0.13}}, "free_atom": {"moment_muB": {"PBEsol": 3.0, "r²SCAN+rVV10": 3.0, "RPBE": 3.0}}, "notes_on_the_results": {"doubts": ["For the saddle on the terrace, the program warned in r²SCAN+rVV10 that it couldn't confirm the electronic state as the lowest.", "The clean slab is magnetic in r²SCAN+rVV10 (up to 0.54 μB on an atom) and RPBE (up to 0.13 μB on an atom), but not in PBEsol. That magnetism may be an error of the functional, which its values then carry."]}, "run_times": ["r²SCAN+rVV10 relaxation of a bulk metal in the DFT code (1 atoms): 10 s on 8 vCPUs (AMD EPYC).", "r²SCAN+rVV10 relaxation of a clean slab (80 atoms): 3,319 s on 16 vCPUs (AMD EPYC).", "PBEsol relaxation of a bulk metal in the DFT code (1 atoms): 8 s on 8 vCPUs (AMD EPYC).", "PBEsol relaxation of a clean slab, 2 runs (80 atoms): 284 to 636 s each on 16 vCPUs (AMD EPYC).", "search for sites and paths on the learned potential PET-MAD-S v1.6.0 (81 atoms): 191 s on 8 vCPUs (Intel Xeon).", "PBEsol single points that steer the search in the DFT code, 6 runs (81 atoms): 17 to 20 s each on one H100.", "search for sites and paths on the learned potential PET-OMAD-S v1.0.0, corrected to the DFT points so far, 3 runs (81 atoms): 86 to 393 s each on 8 vCPUs (AMD EPYC, Intel Xeon).", "PBEsol points that settle a minimum, and its search for lower states, in the DFT code, 3 runs (81 atoms): 42 to 62 s each on one H100.", "PBEsol points that settle a saddle, and its search for lower states, in the DFT code, 4 runs (81 atoms): 39 to 54 s each on one H100.", "PBEsol single point of a clean slab, with the search for lower states, in the DFT code (80 atoms): 527 s on 16 vCPUs (AMD EPYC).", "PBEsol states of a free atom in the DFT code (1 atoms): 16 s on 8 vCPUs (AMD EPYC).", "PBEsol single points for the adatom's vibrations in the DFT code, 6 runs (81 atoms): 23 to 32 s each on one H100.", "r²SCAN+rVV10 single point of a clean slab, with the search for lower states, in the DFT code (80 atoms): 2,177 s on 16 vCPUs (AMD EPYC).", "r²SCAN+rVV10 states of a free atom in the DFT code (1 atoms): 49 s on 8 vCPUs (AMD EPYC).", "r²SCAN+rVV10 points that settle a minimum, and its search for lower states, in the DFT code, 3 runs (81 atoms): 86 to 102 s each on one H100.", "r²SCAN+rVV10 points that settle a saddle, and its search for lower states, in the DFT code, 4 runs (81 atoms): 108 to 137 s each on one H100.", "RPBE relaxation of a bulk metal in the DFT code (1 atoms): 8 s on 8 vCPUs (AMD EPYC).", "RPBE relaxation of a clean slab, 2 runs (80 atoms): 337 to 969 s each on 16 vCPUs (AMD EPYC).", "RPBE single point of a clean slab, with the search for lower states, in the DFT code (80 atoms): 1,396 s on 16 vCPUs (AMD EPYC).", "RPBE states of a free atom in the DFT code (1 atoms): 17 s on 8 vCPUs (AMD EPYC).", "RPBE points that settle a minimum, and its search for lower states, in the DFT code, 3 runs (81 atoms): 65 to 88 s each on one H100.", "RPBE points that settle a saddle, and its search for lower states, in the DFT code, 4 runs (81 atoms): 63 to 91 s each on one H100."]}